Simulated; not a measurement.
{"material": "amorphous Si₅₄B₂₁Al₁₆Y₉ oxynitride with 47% N", "nominal_atomic_percent": {"Al": 6.58, "B": 8.63, "N": 27.68, "O": 31.22, "Si": 22.19, "Y": 3.7}, "how_its_cells_were_made": "The learned potential PET-MAD-S 1.6 cooled 6 melts of about 101 atoms (starting temperature 3900 to 4300 K) at 110 to 120 K/ps, with its pressure corrected to DFT's, to 45% of their starting temperature, and then to 300 K in a few ps. VASP, in r²SCAN+rVV10 without spin, then relaxed each glass's atoms and volume at 0 K. Springs kept the hot anions from pairing. So fast a quench leaves more disorder than a real glass has, and the composition may really crystallise or unmix.", "caution": "Some of these results are doubtful; see the notes after them.", "cell": "Number 5 of 6. One cell's values scatter about the glass's.", "atoms_in_the_cell": {"Al": 7, "B": 9, "N": 28, "O": 32, "Si": 22, "Y": 4}, "structure": {"method": "A learned potential's quench, last relaxed in r²SCAN+rVV10 by our DFT code.", "cubic_cell_side_angstrom": 10.649, "positions_angstrom": {"Al": [[2.49, 7.8, 5.53], [6.48, 1.24, 4.18], [1.78, 2.26, 5.48], [8.88, 7.53, 8.22], [4.79, 6.29, 4.19], [4.56, 9.61, 10.47], [8.21, 1.14, 1.62]], "B": [[0.96, 5.16, 10.55], [9.87, 1.9, 8.4], [4.0, 5.31, 6.46], [5.5, 5.64, 0.4], [4.33, 9.99, 4.93], [4.64, 2.34, 8.76], [10.4, 0.53, 4.45], [10.34, 9.19, 9.99], [6.42, 8.1, 8.74]], "N": [[9.41, 0.02, 5.42], [9.95, 7.86, 1.69], [10.33, 1.55, 9.53], [2.47, 0.05, 8.52], [6.51, 5.77, 4.68], [4.15, 2.68, 2.19], [3.67, 6.36, 5.63], [8.52, 8.19, 4.49], [6.98, 1.1, 5.86], [9.42, 2.09, 7.16], [9.08, 8.91, 9.47], [3.23, 2.65, 8.9], [5.92, 4.48, 1.05], [0.3, 1.87, 4.44], [6.31, 3.09, 3.89], [1.42, 3.82, 2.57], [10.31, 10.16, 3.34], [6.15, 9.11, 9.62], [4.84, 0.45, 4.1], [9.99, 1.85, 1.72], [1.46, 4.77, 9.32], [3.33, 9.09, 4.42], [7.53, 10.65, 7.95], [4.73, 10.0, 6.42], [7.04, 7.28, 7.92], [6.82, 2.24, 1.35], [7.95, 3.93, 9.76], [4.38, 9.25, 1.61]], "O": [[5.74, 2.88, 9.3], [1.79, 1.38, 0.36], [5.49, 7.69, 3.46], [4.85, 1.32, 7.75], [2.59, 0.44, 2.76], [8.29, 6.19, 2.66], [7.11, 8.34, 1.58], [5.01, 6.8, 0.97], [9.24, 5.8, 8.56], [0.8, 7.37, 4.77], [9.92, 7.94, 6.91], [7.61, 3.93, 6.25], [8.15, 6.44, 0.13], [3.4, 8.47, 9.57], [4.23, 0.67, 10.31], [2.55, 0.88, 6.06], [5.29, 5.62, 9.67], [1.75, 8.76, 2.15], [3.82, 5.18, 3.17], [0.84, 8.64, 9.49], [9.24, 6.01, 5.15], [3.05, 2.7, 4.32], [9.76, 4.0, 3.54], [10.28, 4.98, 0.37], [5.09, 4.36, 6.3], [3.36, 5.07, 7.7], [10.64, 10.11, 0.52], [7.73, 0.23, 3.23], [1.71, 5.95, 0.75], [7.98, 0.21, 0.18], [1.45, 3.48, 6.75], [2.2, 8.35, 7.19]], "Si": [[0.09, 2.81, 2.95], [0.19, 9.21, 2.02], [2.81, 1.21, 9.78], [8.77, 9.81, 4.07], [2.15, 9.04, 8.62], [3.74, 1.44, 3.31], [6.09, 0.29, 7.01], [8.47, 0.79, 6.64], [9.93, 7.53, 5.39], [5.78, 3.25, 2.26], [8.96, 5.2, 10.06], [8.39, 7.34, 1.46], [0.17, 1.22, 0.39], [7.72, 9.97, 9.55], [3.09, 9.5, 2.74], [2.26, 3.91, 8.17], [3.04, 3.8, 2.94], [7.89, 6.57, 4.21], [3.49, 0.3, 7.17], [5.52, 8.06, 1.93], [6.4, 4.18, 5.18], [6.71, 3.28, 0.01]], "Y": [[0.25, 5.83, 2.55], [6.78, 4.99, 8.07], [9.74, 3.83, 5.76], [3.2, 6.29, 9.8]]}}, "density": {"method": "The volume that VASP's r²SCAN+rVV10 gave after the learned potential's quench.", "known_error": "It was 4% from the measured density (root mean square) in 45 oxide glasses and dense films.", "g_per_cm3": 2.98}, "thermal_conductivity": {"method": "Calculated by the harmonic theory of Allen and Feldman, in r²SCAN+rVV10 without spin, by our plane-wave PAW DFT code. That relaxed the cell's atoms again at its volume, to 0.003 eV/Å, and found its force constants by perturbation theory, at 500 eV and Γ. They were interpolated to 4×4×4 wavevectors, with the long-ranged forces of the Born charges. A mode's diffusivity sums its couplings to the others by the heat flux, and we gave that sum's delta function a Gaussian's standard deviation of 1.6 meV, which is four spacings of the lower half of the modes. The modes have Bose–Einstein statistics, and the structure is frozen at every temperature. Anharmonicity, the long free paths of sound waves, any electrons' heat and a film's interfaces are left out.", "known_error": "It usually reads low, and it failed its check on films. For about 55 bulk oxide glasses at room temperature, it gave a median 0.8 of the measured value, and 0.65 to 1.1 for eight in ten. About a quarter of those were measured as diffusivities, which we multiplied by our own heat capacities. For 19 oxide and nitride films the median was 0.8 too, but that range was 0.5 to 1.6, and it predicted the changes between one laboratory's films no better than assuming none. In–Zn and In–Ga–Zn oxides read 0.45 to 0.75, and no oxide of Hf or Zr could be checked. Other temperatures are nearly unchecked, and the cold values can be much lower still, as Si₃N₄'s was at 100 K.", "at_300_k_w_per_m_k": 0.994, "along_x_y_and_z_at_300_k_w_per_m_k": [1.04, 0.907, 1.03], "by_temperature_w_per_m_k": {"100 K": 0.427, "150 K": 0.642, "200 K": 0.797, "250 K": 0.91, "300 K": 0.994, "400 K": 1.11, "500 K": 1.17, "600 K": 1.22}}, "dielectric_response": {"method": "Perturbation theory in r²SCAN+rVV10 by our DFT code, on a shifted 2×2×2 mesh, with the ions' part from the harmonic modes at Γ. One soft mode can dominate that part in a cell.", "known_error": "These weren't themselves checked against measurements. In 356 oxide cells both constants were a median 2% above those of a method in VASP, whose static constant erred by about 25% against measured oxides. That one was 1.6 to 1.8 times too high for five of nine films with much La or Zr, and only 0.4 to 0.6 of the four highest measured constants, those of Nb₂O₅, SrTa₂O₆, LaLuO₃ and a bismuth borate.", "electronic_dielectric_constant": 3.26, "static_dielectric_constant": 7.51, "mean_born_charges_e": {"Al": 2.8, "B": 2.08, "N": -2.2, "O": -1.93, "Si": 3.18, "Y": 3.72}}, "notes_on_the_results": {"caution": ["In this cell, as last relaxed in r²SCAN+rVV10 by our DFT code, boron has only two neighbours within 2 Å at 2 of 9 sites. The learned potential's fast quench often leaves such atoms, which a real glass needn't have. In r²SCAN+rVV10, cells with them typically have a harmonic mode at 1,800 to 2,100 cm⁻¹, which cells without them lack."]}, "run_times": ["r²SCAN+rVV10 relaxation, perturbation theory with a field and Allen–Feldman sums in our DFT code (102 atoms): 407 s on 16 vCPUs (AMD EPYC)."]}